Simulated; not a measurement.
{"formula": "PdPt2As", "space_group": "Cmcm", "property": "Bader charges", "method": {"name": "r²SCAN, with Bader's analysis of the density", "program": "our DFT code", "known_error": "In our tests on over 100 crystals, our DFT code's and VASP's mean charges of an element differed by 0.01 e in the median, and by about 0.3 e at most, in perchlorates, where our DFT code's match a calculation with all the electrons."}, "notes": ["A Bader charge is not an oxidation state: in a salt it's usually smaller, and in an alloy it also counts how the atoms share the space.", "Our own script averages the atoms' charges, and gives any maximum of the density on a bond between two like atoms of a non-metal or metalloid to those atoms.", "Electrons between the atoms, as in an electride, count as an atom's unless the density has a maximum there.", "The values leave out spin–orbit coupling."], "structure": {"cell": {"a": 3.699, "b": 10.219, "c": 6.801}, "sites": [["Pd", "4c", 0, 0.0297, 0.25], ["Pt", "8f", 0, 0.3659, 0.0167], ["As", "4c", 0, 0.7927, 0.25]], "relaxed_in": "r²SCAN", "starting_structure": "a calculated one from the Alexandria database"}, "values": {"mean_charges_e": {"Pd": 0.05, "Pt": -0.26, "As": 0.46}, "mean_basin_volumes_Å3": {"Pd": 15.9, "Pt": 17.7, "As": 12.9}}, "ground_state": {"method": "r²SCAN", "program": "our DFT code", "energy_above_hull_meV_per_atom": 58, "magnetic_order": "none"}, "run_times": {"this_property": ["Our DFT code, r²SCAN single point with Bader charges (8 atoms, 750 k-points): 28 s on 4 vCPUs (AMD EPYC)."]}}